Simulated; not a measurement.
{"formula": "In6BrCl5", "space_group": "C2/m", "property": "electric field gradients and quadrupole couplings", "method": {"name": "r²SCAN+rVV10", "program": "dft", "known_error": "In our tests on 74 crystals, 83 quadrupole couplings of various elements lay typically 10% from the measured ones, and within 25% four times in five, though small ones can be far off."}, "notes": ["The gradients are for atoms at rest. Vzz is the tensor's principal value of largest size. A coupling is the size of eQVzz/h, for the isotope's tabulated quadrupole moment Q (Stone, IAEA, INDC(NDS)-0833, 2021). A site's number counts its element's sites in the structure's order.", "Spin–orbit coupling is left out, which can move the gradients at and beside In. In our tests it moved some heavy elements' by next to nothing, and Bi's in Bi₂Se₃ by over half."], "caution": "The crystal's structure or ground state is in some doubt; see the notes after the results.", "structure": {"cell": {"a": 8.181, "b": 14.925, "c": 6.5, "beta": 116.57}, "sites": [["In", "4i", 0.2781, 0, 0.7994], ["In", "8j", 0.2326, 0.3285, 0.7002], ["Br", "2a", 0, 0, 0], ["Cl", "2d", 0, 0.5, 0.5], ["Cl", "4g", 0, 0.3007, 0], ["Cl", "4h", 0, 0.1292, 0.5]], "relaxed_in": "r²SCAN+rVV10", "starting_structure": "a calculated one from the Alexandria database"}, "values": {"sites": {"In1": {"Vzz_1e21_V_per_m2": -5.48, "asymmetry": 0.21, "isotope": "115In", "quadrupole_coupling_size_MHz": 102, "highest_NQR_line_MHz": 17.0}, "In2": {"Vzz_1e21_V_per_m2": -4.72, "asymmetry": 0.68, "isotope": "115In", "quadrupole_coupling_size_MHz": 88.1, "highest_NQR_line_MHz": 14.1}, "Br": {"Vzz_1e21_V_per_m2": -9.69, "asymmetry": 0.15, "isotope": "79Br", "quadrupole_coupling_size_MHz": 72.4, "highest_NQR_line_MHz": 36.3}, "Cl1": {"Vzz_1e21_V_per_m2": -2.2, "asymmetry": 0.28, "Vzz_axis": "at 60° to its shortest bond (to In)", "isotope": "35Cl", "quadrupole_coupling_size_MHz": 4.35, "highest_NQR_line_MHz": 2.2}, "Cl2": {"Vzz_1e21_V_per_m2": -1.02, "asymmetry": 0.49, "Vzz_axis": "along c", "isotope": "35Cl", "quadrupole_coupling_size_MHz": 2.01, "highest_NQR_line_MHz": 1.05}, "Cl3": {"Vzz_1e21_V_per_m2": 2.39, "asymmetry": 0.72, "Vzz_axis": "at 55° to its shortest bond (to In)", "isotope": "35Cl", "quadrupole_coupling_size_MHz": 4.72, "highest_NQR_line_MHz": 2.56}}}, "ground_state": {"method": "r²SCAN+rVV10", "program": "dft", "energy_above_hull_meV_per_atom": 71, "magnetic_order": "none"}, "notes_on_the_results": {"notes": ["By Löwdin's projections, Cl1's p orbital along the axis of Vzz holds 1.84 electrons, and the two across it 1.79 each on average; Cl2's p orbital along the axis of Vzz holds 1.83 electrons, and the two across it 1.80 each on average; Cl3's p orbital along the axis of Vzz holds 1.77 electrons, and the two across it 1.82 each on average. These counts move charge from anions to cations, so they compare only between sites with like neighbours, and to about 0.03 electron. In our tests an imbalance of under 0.2 electron followed the gradient poorly.", "The remaining notes are on the crystal's structure and ground state.", "The crystal's relaxation moved far from the starting structure.", "At its size, the gap in r²SCAN+rVV10 is typically 20 to 40% too narrow, by our tests, and can be under half the real one."]}, "run_times": {"this_property": ["r²SCAN+rVV10 single point with electric field gradients (12 atoms, 105 k-points): 13 s on 16 vCPUs (Intel Xeon).", "r²SCAN+rVV10 single point (12 atoms, 105 k-points): 18 s on 16 vCPUs (Intel Xeon).", "Together these used 8.3 vCPU-minutes."]}}